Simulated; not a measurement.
{"formula": "Mn4Al11", "space_group": "P-1", "property": "optical response and colour of a metal", "method": {"name": "r²SCAN", "program": "dft", "known_error": "In our tests on 21 metals, its reflectance near 633 nm missed the measured one by 4 percentage points in the median, but by 19 to 28 in copper, TiN and AuAl₂, and in an earlier test by 38 in VN."}, "notes": ["The spectrum is that of independent particles, without local fields or spin–orbit coupling. The free electrons' damping isn't calculated, but taken as 0.1 eV. The transitions between bands are smeared by 0.1 eV, and their lifetimes, which would smooth peaks and dips, are left out.", "A reflectance is a flat surface's at normal incidence, and the colour is that of its mirror reflection in daylight. They and ε are means over polarisations. The film is free-standing and has that mean ε, and the sunlight is AM1.5G. The sphere is far smaller than the wavelength, and a value for a range is a mean over photon energy. The dip is the lowest clear local minimum from 390 to 750 nm, and its place is only rough.", "These are the figures of the magnetic order that is given, and can change much with that order. The plasma energy and colour can be far off if the moments are false.", "The lowest plasmon is taken as the first energy at which ε₁ rises through zero with an ε₂ under 2, or under 5 if that zero is sharp. The strongest peak of energy loss can lie far higher. Over 8 eV ε₁ often grazes zero, so the plasmon can be many eV wide, and another zero could have counted. Its energy hasn't been tested against measurement.", "The remaining notes are on the crystal's structure and ground state.", "r²SCAN can give a metal moments that are too large, or that the real one lacks, and can choose the wrong order."], "values": {"unscreened_plasma_energy_of_free_electrons_eV": 2.45, "least_unscreened_plasma_energy_over_polarisations_eV": 1.89, "polarisation_of_plasmon_and_onset": "in the direction in which the crystal conducts best", "lowest_plasmon_eV": 17.99, "interband_onset_eV": null, "reflectance_percent": {"450 nm": 52, "550 nm": 51, "633 nm": 53, "650 nm": 53}, "permittivity_at_633_nm": {"ε1": 10, "ε2": 25}, "dip_in_reflectance": {"wavelength_nm": 510, "reflectance_percent": 50}, "interband_ε2": {"0.5 eV": 33, "0.75 eV": 29, "1 eV": 28, "1.25 eV": 26, "1.5 eV": 27, "2 eV": 25, "3 eV": 23, "5 eV": 14}, "colour_CIELAB": {"L*": 77, "a*": 1, "b*": 0, "C*": 1}, "sunlight_absorbed_by_an_opaque_piece_percent": 47, "daylight_through_a_10_nm_film_percent": 19, "width_of_hyperbolic_range_eV": 0.0, "absorption_of_a_small_sphere_in_water_um2_per_um3": {"400 to 700 nm": 9.1, "700 to 1350 nm": 3.6}, "mean_interband_ε2_from_800_to_2500_nm": 28}, "structure": {"cell": {"a": 5.006, "b": 5.099, "c": 8.804, "alpha": 74.71, "beta": 87.98, "gamma": 79.9}, "sites": [["Mn", "2i", 0.3235, 0.8636, 0.5968], ["Mn", "2i", 0.3372, 0.6108, 0.1287], ["Al", "1a", 0, 0, 0], ["Al", "2i", 0.0659, 0.8442, 0.3179], ["Al", "2i", 0.154, 0.541, 0.8735], ["Al", "2i", 0.1602, 0.3003, 0.3778], ["Al", "2i", 0.4142, 0.3419, 0.6314], ["Al", "2i", 0.4764, 0.1054, 0.1274]], "relaxed_in": "r²SCAN", "starting_structure": "a measured one from the Crystallography Open Database"}, "ground_state": {"method": "r²SCAN", "program": "dft", "energy_above_hull_meV_per_atom": 9, "magnetic_order": "ferrimagnetic"}, "notes_on_the_results": {"notes": ["The free electrons' plasma energy is 2.45 eV (2.9 at 11° from b, 2.5 at 43° from c and 1.9 at 48° from a). The plasmon is given for light polarised in the direction in which the crystal conducts best. That polarisation's ε₁ first rises through zero at 0.47 eV, but with an ε₂ of 39 that is too damped to count as a plasmon. The lowest zero that is sharp, or has little loss, is the plasmon at 17.99 eV.", "For light polarised in the direction in which the crystal conducts best, the ε₂ of the transitions between bands is already over 1 at 0.3 eV, the lowest energy that is looked at, so no onset is given. A clear window, in which it stays under 1 just above the plasmon, is looked for only where the plasmon lies under 5 eV.", "At 633 nm, depending on the polarisation, the reflectance runs from 52 to 54%, a contrast of 3 points by the unrounded values.", "The absorption of a small sphere of it in water has no strong, clear peak between 0.5 and 5 eV, but rises to 36 μm² per μm³ by 5 eV. The sphere's plasmon needs ε₁ near −3.5 and a small ε₂.", "From 3.42 eV to 3.99 eV, ε₁ is negative for one polarisation and positive for another, and that is the widest of several such stretches. But to count as hyperbolic it has to be larger in size than ε₂ in both, and no such range is 0.05 eV wide. Within that stretch it comes nearest at 3.79 eV, where ε is −1.2 + 21i at 22° from c and 1.2 + 22i at 48° from a."]}, "run_times": {"this_property": ["r²SCAN single point with independent-particle optics (15 atoms, 480 k-points, 86 empty bands, spin-polarised): 52 min on 16 vCPUs (Intel Xeon)."]}}